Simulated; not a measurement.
{"formula": "RuGa2", "space_group": "Fddd", "property": "relaxed structure and ground state", "method": {"name": "LAK", "program": "VASP 6.6.1", "in_general": "The crystal is relaxed with density functional theory in VASP, a plane-wave PAW code, using LAK, a meta-GGA functional, with spin. DFT starts from a learned potential's guess (PET-MAD or PET-OMat) where that lies near the starting structure, and from the starting structure too where the guess goes far. A few collinear magnetic orders are tried wherever a moment survives, and the relaxation keeps the starting symmetry unless such an order lowers it. All this is at 0 K, for perfectly ordered crystals, without zero-point energy, spin–orbit coupling, a Hubbard U or long-range dispersion forces. VASP gives the energies, forces and stresses, and our own optimiser moves the atoms and the cell, with the stress corrected for the finite cutoff."}, "values": {"volume_Å3_per_atom": 14.56, "density_g_per_cm3": 9.14, "formation_energy_eV_per_atom": -0.447, "band_gap_eV": 0.38, "least_direct_gap_eV": 1.19, "magnetic_order": "none"}, "structure": {"origin_choice": 2, "cell": {"a": 4.781, "b": 8.326, "c": 8.778}, "sites": [["Ru", "8a", 0.125, 0.125, 0.125], ["Ga", "16f", 0.125, 0.4549, 0.125]], "relaxed_in": "LAK", "starting_structure": "a calculated one from the Materials Project", "before_relaxation": {"space_group": "Fddd", "origin_choice": 2, "cell": {"a": 4.727, "b": 8.189, "c": 8.69}, "sites": [["Ru", "8a", 0.125, 0.125, 0.125], ["Ga", "16f", 0.125, 0.4559, 0.125]]}}, "notes_on_the_results": {"notes": ["Relaxed RuGa₂: space group Fddd, 6 atoms in the primitive cell, 14.56 Å³ per atom, 9.14 g/cm³", "Neighbours: Ru has 10 Ga (4 at 2.59, 2 at 2.75 and 4 at 2.78 Å). Ga has 5 Ru (2 at 2.59, 1 at 2.75 and 2 at 2.78 Å) and 5 Ga (2 at 2.61, 2 at 2.74 and 1 at 2.83 Å). The shortest Ru–Ru distance is 3.25 Å.", "Formation energy: −0.447 eV per atom, from hcp Ru (space group P6_3/mmc) and α-Ga (space group Cmce).", "Magnetism: no moments survive from a start with parallel spins.", "Band gap (LAK): 0.38 eV, indirect, from Γ to a point near k = (0.68, 0, 0). The least direct gap is 1.19 eV, at a point near k = (0.12, 0.76, 0.85). Here k is in the reciprocal axes of the conventional cell."]}, "run_times": {"this_calculation": ["VASP, LAK single point, 3 runs (6 atoms): from 1.9 min (63 k-points, spin-polarised, light settings) to 4.2 min (256 k-points) on 4 vCPUs (Intel Xeon), summing to 10 min.", "The learned potential PET-OMat, finite-difference Hessian to precondition DFT's relaxation, 2 runs (6 atoms): 12 s each on 4 vCPUs (AMD EPYC).", "VASP, LAK relaxation (6 atoms, 5×5×5 k-mesh, 5 steps): 8.7 min on 4 vCPUs (Intel Xeon).", "VASP, LAK relaxation (6 atoms, 240 k-points, 3 steps): 4.3 min on 16 vCPUs (AMD EPYC).", "VASP, LAK single point with band energies (6 atoms, 240 k-points, bands at 327 k-points): 5.8 min on 16 vCPUs (Intel Xeon).", "Together these used 4.0 vCPU-hours."]}}